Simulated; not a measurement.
{"formula": "TbMnO4", "space_group": "I4_1/amd", "property": "effective masses", "method": {"name": "r²SCAN+U without spin–orbit coupling or phonons, as the bare bands' conductivity masses, averaged over each edge's carriers at 300 K", "program": "Our DFT code and BoltzTraP2 26.3.1"}, "notes": ["A carrier's mass is the harmonic mean over directions.", "The distance to the next band is the least at one k-point, among the states within 0.1 eV of the edge.", "Real 4f levels, which are left out, can lie within the gap, and then take the place of a band edge.", "The moments are held in their order, which a real crystal may have lost at 300 K. Another order, even of nearly the same energy, can halve or double a heavy mass.", "These masses can depend strongly on the U, and with the same U two codes differed by a quarter in one of our tests. Real carriers in such a crystal may hop as small polarons, which are left out.", "Coordinates of k are in the reciprocal axes of the conventional cell.", "The remaining notes are on the crystal's structure and ground state.", "Tb is calculated as trivalent, with its 4f electrons held in the core, so their moment and levels are left out. Its PAW file is pslibrary's, regenerated with an added f projector that was set by agreement with VASP.", "Tb's filled 4f level can really lie above the anions' bands, and narrow the gap greatly.", "In our tests on oxides, the gap in r²SCAN with a U missed measured ones by 0.5 eV on average, and was about as often too wide as too narrow.", "r²SCAN+U can choose the wrong magnetic order, or give one to a crystal that really has none."], "caution": "Some of these results are doubtful; see the notes after them.", "values": {"electron_mass_mₑ": 5.2, "electron_masses_by_direction_mₑ": {"in the ab plane": 8.9, "along c": 2.8}, "electron_density_of_states_mass_mₑ": 6.7, "effective_density_of_conduction_states_at_300_K_per_cm3": 4.4e+20, "conduction_bottom_at": "Γ", "distance_to_the_next_conduction_band_of_its_spin_eV": 0.46, "hole_mass_mₑ": 5.0, "hole_masses_by_direction_mₑ": {"in the ab plane": 5.0, "along c": 4.9}, "hole_density_of_states_mass_mₑ": 4.5, "effective_density_of_valence_states_at_300_K_per_cm3": 2.4e+20, "valence_top_at": "zone-boundary point k = (1, 0, 0)", "distance_to_the_next_valence_band_of_its_spin_eV": 0.1}, "structure": {"origin_choice": 2, "cell": {"a": 7.129, "c": 6.227}, "sites": [["Tb", "4a", 0, 0.75, 0.125], ["Mn", "4b", 0, 0.25, 0.375], ["O", "16h", 0, 0.0694, 0.1999]], "relaxed_in": "r²SCAN+U (U = 1.7 eV on Mn)", "starting_structure": "a calculated one, made by putting other elements into a structure from the Materials Project or the Crystallography Open Database and relaxing it with the learned potential PET-OMat"}, "ground_state": {"method": "r²SCAN+U", "program": "our DFT code", "energy_above_hull_meV_per_atom": 118, "magnetic_order_without_4f_moments": "antiferromagnetic"}, "notes_on_the_results": {"notes": ["The gap of these bands, 1.74 eV, is well under HSE06's, 3.13, but HSE06 can overstate the gaps of such compounds, so either may be the nearer.", "The remaining notes are on the crystal's structure and ground state.", "In rougher runs, whose k-points may differ, another magnetic order lies only 1.3 meV per Mn above the one that is given, and has a gap in r²SCAN+U that is about 0.3 eV narrower."], "on_the_method": {"known_error": "We have no test on magnets or on bands as narrow as its electrons' and holes', whose masses depend strongly on the functional and the U, and whose real carriers often hop as small polarons."}}, "run_times": {"this_property": ["Our DFT code, r²SCAN+U single point with band energies, 4 runs (12 atoms, 256 k-points, spin-polarised): from 16 s (bands at 241 k-points) to 64 s (bands at 320 k-points) on 16 vCPUs, summing to 2.1 min.", "BoltzTraP2, band interpolation and Boltzmann transport (12 atoms, 8 bands, 241 irreducible k-points): 7 s on 4 vCPUs (Intel Xeon).", "Together these used 34 vCPU-minutes."]}}